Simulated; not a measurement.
{"formula": "In5As3Se3", "space_group": "Pmm2", "property": "spin–orbit splittings at the band edges", "method": {"name": "r²SCAN with spin–orbit coupling", "program": "dft", "known_error": "In our tests on 11 semiconductors with no atom heavier than tellurium, r²SCAN's split-off energies were typically 5% under the measured ones (in Carrier and Wei, arXiv:cond-mat/0403409), while its gaps are usually too narrow, and its spin splittings have had only one test against measurement (Sakano et al., arXiv:1205.3005)."}, "notes": ["The bands, and so the gap, were made self-consistent with spin–orbit coupling, with no atom moved.", "Coordinates of k are in the reciprocal axes of the conventional cell."], "caution": "Some of these results are doubtful; see the notes after them.", "structure": {"cell": {"a": 4.221, "b": 12.622, "c": 5.993}, "sites": [["In", "1a", 0, 0, 0], ["In", "2g", 0, 0.3454, 0.0093], ["In", "2h", 0.5, 0.1721, 0.5038], ["As", "1c", 0.5, 0, 0.2573], ["As", "2g", 0, 0.1735, 0.7608], ["Se", "1b", 0, 0.5, 0.7416], ["Se", "2h", 0.5, 0.351, 0.2812]], "relaxed_in": "r²SCAN+rVV10", "starting_structure": "a calculated one, made by putting other elements into a structure from the Materials Project or the Crystallography Open Database and relaxing it with the learned potential PET-OMat"}, "values": {"r²SCAN_gap_without_the_coupling_eV": 0.42, "r²SCAN_gap_with_the_coupling_eV": 0.42, "valence_top_at": "near k = (0, 0.08, 0)", "conduction_bottom_at": "Γ", "valence_spin_splitting_meV": 6, "valence_spin_splitting_coefficient_α_eV_Å": 0.27, "conduction_spin_splitting_meV": 0, "conduction_spin_splitting_coefficient_α_eV_Å": "under 0.05"}, "ground_state": {"method": "r²SCAN+rVV10", "program": "dft", "energy_above_hull_meV_per_atom": 15, "magnetic_order": "none"}, "notes_on_the_results": {"notes": ["r²SCAN's gap with the coupling, 0.42 eV, is well under HSE06's with spin–orbit coupling, 0.87, which can make the spin splittings many times too large.", "Without the coupling, neither edge is a threefold level that lies clear of the other bands, so no split-off energy is given.", "Spins at the valence edge: the band's two branches lie 6.4 meV apart. The edge lies 0.041 Å⁻¹ from Γ, where time reversal makes them meet, and 1.5 meV higher than the band there. Near Γ they part by 2αk, with a linear coefficient α of 0.27 eV Å along [1 0 0], 0.12 along [0 1 0], and next to nothing at right angles to both. The spins circle round the point at right angles to k, in Rashba's pattern. Their component along any one axis makes up at most 85% of their squared length, with each direction of k weighted by its splitting squared. By the same measure, Rashba's pattern makes up 85%.", "Spins at the conduction edge: the band's two branches lie within 1 meV of each other. Near Γ they have no splitting that is linear in k, or one with a coefficient under 0.05 eV Å.", "The remaining notes are on the crystal's structure and ground state.", "In r²SCAN+rVV10, a gap as narrow as this crystal's is often half the real one, or less."]}, "run_times": {"this_property": ["r²SCAN single point, 2 runs (11 atoms): 13 s (32 k-points) and 19 s (150 k-points) on 4 vCPUs.", "r²SCAN single point with band energies, 2 runs (11 atoms, 72 k-points): 14 s (bands at 15 k-points) and 39 s (bands at 101 k-points) on 4 vCPUs.", "r²SCAN+SOC single point with band energies (11 atoms, 60 k-points, with a search for the band edges over many further k-points): 66 s on 16 vCPUs (AMD EPYC).", "Together these used 23 vCPU-minutes."]}}